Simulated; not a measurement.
{"formula": "Na2MgMoO4", "space_group": "P2/m", "property": "refractive index and optical absorption", "method": {"name": "r²SCAN+U by independent particles, moved to HSE06's gap, without excitons, local fields, phonons or spin–orbit coupling", "program": "dft", "known_error": "We have no test on magnets, and in our tests on 54 other crystals with direct gaps over 1.2 eV, it missed the refractive index measured below the gap by 3% on average."}, "notes": ["In a magnet one shift for all transitions is crude, and those within an ion's own shell, which colour many such crystals, are missing.", "The onsets share the error of HSE06's gap. In our one test on a magnet of a 4d or 5d metal HSE06's gap was about 2 eV wider than the measured one, and in 44 magnetic insulators of 3d metals it missed by 0.7 eV on average.", "The remaining notes are on the crystal's structure and ground state.", "The gap in r²SCAN+U may be too narrow, but a U on Mo or W can also open a gap in a crystal that is really a metal.", "r²SCAN+U can choose the wrong magnetic order, or give one to a crystal that really has none."], "caution": "Some of these results are doubtful; see the notes after them.", "values": {"refractive_index_at_long_wavelengths": 2.0, "electronic_permittivity": 3.98, "refractive_index_at_589_nm": 1.93, "refractive_index_at_589_nm_by_polarisation": {"at 47° from a": 1.79, "at 29° from c": 1.97, "along b": 2.02}, "birefringence_at_long_wavelengths": 0.238, "birefringence_at_589_nm": 0.236, "abbe_number": null, "onset_of_direct_absorption_at_1_per_μm_eV": 1.72, "onset_above_band_gap_eV": 0.24, "onset_of_direct_absorption_at_10_per_μm_eV": 3.93, "direct_absorption_at_589_nm_per_μm": 0.038, "efficiency_of_an_ideal_solar_cell_0.5_μm_thick_by_direct_absorption_percent": 11.2}, "structure": {"cell": {"a": 5.339, "b": 3.076, "c": 5.64, "beta": 108.07}, "sites": [["Na", "1a", 0, 0, 0], ["Na", "1e", 0.5, 0.5, 0], ["Mg", "1f", 0, 0.5, 0.5], ["Mo", "1g", 0.5, 0, 0.5], ["O", "2m", 0.2462, 0, 0.6973], ["O", "2n", 0.2653, 0.5, 0.287]], "relaxed_in": "r²SCAN+U (U = 2.7 eV on Mo)", "starting_structure": "a calculated one from the Alexandria database"}, "ground_state": {"method": "r²SCAN+U", "program": "dft", "energy_above_hull_meV_per_atom": 18, "magnetic_order": "antiferromagnetic"}, "notes_on_the_results": {"notes": ["Every transition is moved up by 0.27 eV, which makes the least direct gap 1.59 eV, as in HSE06. The band gap in HSE06 is 1.48 eV, and without phonons nothing is absorbed between the two.", "The transition across r²SCAN+U's least direct gap is forbidden or nearly so: its Kane energy 2|p|²/m is under 0.01 eV. No transition at that point up to 3.0 eV higher has a mean Kane energy of 1 eV.", "Some polarisation reaches 1 per μm at 1.65 eV, and at 1.90 eV all of them do, a spread of 0.25 eV. The first polarisation lies along b and the last nearly perpendicular to the ab plane, 90° apart.", "Up to 9 eV, the mean ε₂, smoothed by 0.1 eV, has peaks of 0.54 at 2.0 eV, 4.0 at 4.1 eV and 5.4 at 8.6 eV.", "Light of 589 nm lies above the direct gap, so the index there is the real part of a complex one, which we haven't tested and which can change fast with the wavelength. The mean index doesn't rise from 656 nm to 486, where it is 2.09 and 2.07, so it has no Abbe number.", "Sunlight (AM1.5G) offers 29.8 mA/cm² above the band gap of 1.48 eV, of which a film 500 nm thick on a mirror, with no reflection at its front, absorbs 10.5 by direct transitions. With only the radiative loss of a perfect absorber with that gap, a film's efficiency would be 11.2%.", "HSE06 can hold up moments and open a false gap in a compound of a 4d or 5d metal that is really a metal, as many ruthenates and molybdates are.", "The remaining notes are on the crystal's structure and ground state.", "A U works against bonds between atoms of Mo or W, and favours moments in their place. In this crystal, atoms of Mo or W have moments, and their polyhedra share edges or faces. Not all such neighbours really bond. But if these do, their moments, their couplings and the gap may be false, and a form with shorter bonds may be more stable. An oxide may also seem much more stable than it is: of 36 with such moments, the U lowered the energy above the hull in 28, and by over 100 meV per atom in 11."]}, "run_times": {"this_property": ["HSE06 single point with band energies, 2 runs (16 atoms, 48 k-points, bands at 4 k-points, spin-polarised): 32 to 54 s each on 16 vCPUs (Intel Xeon).", "PBEsol+U single point, 2 runs (16 atoms, 16 k-points, spin-polarised): 6 to 8 s each on 4 vCPUs (Intel Xeon).", "PBEsol+U search for the lowest filling of the orbitals (16 atoms, 16 k-points, spin-polarised, light settings): 2.3 min on 4 vCPUs (Intel Xeon).", "r²SCAN+U single point with independent-particle optics (16 atoms, 6×6×6 k-mesh, 118 bands, k·p interpolation between the k-points, spin-polarised): 53 s on 16 vCPUs (Intel Xeon).", "r²SCAN+U single point with independent-particle optics (16 atoms, 6×6×6 k-mesh, 1 k-point for the optics, 31 empty bands, spin-polarised): 37 s on 16 vCPUs (Intel Xeon).", "Together these used 57 vCPU-minutes."]}}